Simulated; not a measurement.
{"formula": "CuAsF6", "space_group": "Fm-3m", "property": "orbital make-up of the electronic states", "method": {"name": "r²SCAN, with Löwdin's projections of the states", "program": "our DFT code", "known_error": "In our tests on 61 crystals, our DFT code and VASP agreed within 0.05 eV on a centre and 1 point on a share nine times in ten, but another choice of orbitals often changes a share by 10 to 60% of itself, and typically moves a centre by 0.1 eV, or by 0.3 for an early metal's d and 0.7 for a metal's p."}, "notes": ["Our DFT code projects the states on free atoms' orbitals, made orthogonal by Löwdin's method, and our own script averages over energy, so counts and shares are approximate.", "A shell's centre is the mean energy of the middle 80% of its filled states, over all its element's atoms, and its marks are the means around their 10% and 90% points. Its count includes its share of the bonds, so a formally empty shell has one too.", "What a shell has below the lowest energy that is counted, as in the 2s bands of N, O and F, is left out, so its count can be short.", "Energies are from the Fermi level, and states are counted down to −12 eV, or −17 for As 4s. A shell may have gaps between its marks, so its centre is a mean and needn't be a level. Weight in a distant band can pull a mark far out, and the centre too.", "Densities of states are of both spins, and are converged to about 5%, except beside narrow peaks and in dips. Those at the Fermi level are averaged over about 0.1 eV, so beside a steep edge they take in its tail.", "The rest of the states lies in shells that aren't named, such as most elements' outer s, or in no orbital, as between the atoms. Most metals' empty p shells aren't projected on, so their neighbours' counts and shares take in part of that weight.", "The remaining notes are on the crystal's structure and ground state.", "r²SCAN puts Cu's and Ag's filled d levels too high, so such a compound's gap is typically 1 to 2 eV too narrow, and can close."], "structure": {"cell": {"a": 7.781}, "sites": [["Cu", "4a", 0, 0, 0], ["As", "4b", 0.5, 0.5, 0.5], ["F", "24e", 0.2717, 0, 0]], "relaxed_in": "r²SCAN", "starting_structure": "a calculated one from the Alexandria database"}, "values": {"filled_shells": {"Cu 3d": {"electrons_per_atom": 9.7, "centre_eV": -0.57, "lower_mark_eV": -1.3, "upper_mark_eV": -0.1}, "As 4s": {"electrons_per_atom": 0.8, "centre_eV": -11.99, "lower_mark_eV": -13.4, "upper_mark_eV": -0.6}, "As 4p": {"electrons_per_atom": 0.9, "centre_eV": -9.41, "lower_mark_eV": -9.8, "upper_mark_eV": -7.5}, "F 2p": {"electrons_per_atom": 5.4, "centre_eV": -6.36, "lower_mark_eV": -9.0, "upper_mark_eV": -5.0}}, "states_at_the_fermi_level_per_eV_per_atom": null, "mean_states_per_eV_per_atom_in_ranges_from_the_fermi_level": {"−1.5 to 0 eV": 0.83, "−0.3 to 0 eV": 1.01, "0 to 0.3 eV": 0.024, "0 to 1.5 eV": 0.058}, "shares_at_the_fermi_level_percent": {"Cu 3d": 90, "F 2p": 7, "As 4s": 1, "the rest": 3}, "states_at_the_fermi_level_per_eV_per_atom_of_its_element": null}, "ground_state": {"method": "r²SCAN", "program": "our DFT code", "energy_above_hull_meV_per_atom": 104, "magnetic_order": "none"}, "notes_on_the_results": {"notes": ["No value is given for the states at the Fermi level, since the states vary too steeply with energy there for an average to describe them.", "Within 1.5 eV of the Fermi level the density of states, per eV and atom and averaged over about 0.1 eV, is highest (4.13) at −0.65 eV. It stays above half of that from −0.78 to −0.58 eV. Unaveraged, it is under 0.002, as in a gap or a very light band, from about −4.78 to −0.93 eV."]}, "run_times": {"this_property": ["Our DFT code, r²SCAN single point with density of states (8 atoms, 8×8×8 k-mesh, 15×15×15 k-mesh for the density of states): 15 s on 4 vCPUs (AMD EPYC)."]}}